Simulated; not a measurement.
{"subject": "Diffusion of As along the (10-12)[1-210] symmetric tilt boundary of Ru (hcp)", "series": ["Solutes and the host's own atoms diffusing along the (10-12)[1-210] symmetric tilt boundary of Ru (hcp), in which the moving element changes", "Diffusion of As along grain boundaries of Ru (hcp), in which the boundary changes", "Diffusion of As along the (10-12)[1-210] symmetric tilt boundary of metals, in which the host changes"], "method": "Plane-wave PAW r²SCAN, at a cutoff of 450 eV, with no spin–orbit coupling, zero-point energy, tunnelling or entropy. The periodic cell has 128 sites and one defect, 8.3 Å from its images. Its size is fixed, as are the atoms at its second boundary, 12.7 Å away. The perfect crystal's cell has 96 sites, and meshes that are about as dense. A learned potential proposed the defect's forms and the hops between them, some of several atoms at once, within about 4.5 Å of the boundary. An optimiser of ours then relaxed on r²SCAN's forces the forms that might be lowest, and the forms and saddles of the lowest routes, aiming at 0.03 eV/Å, on 6 k-points and with a Gaussian smearing of 0.25 eV. Those runs had no spin. It passed by those of the host's hops that the potential, corrected by the case's DFT results, put about 0.3 eV or more under their route's top. For some lesser hop it found only a path that stays under the route's top, and no saddle. Hops in which atoms pass from site to site in a ring round the cell were left out. Each relaxed hop was traced from end to end, in steps that move no atom by more than about 1 Å, so a short one may have no points but its ends and its top. No frequencies were calculated. Each energy is a single point on 36 k-points, with a search for lower electronic states, extrapolated from a smearing of 0.15 eV. There the program solves a few k-points and interpolates to the rest, and the search's trials take a coarser mesh. The other methods are such single points on r²SCAN's deciding structures, on 36 k-points, scaled to their own volume of Ru: PBEsol (360 eV, lengths × 0.9954) and RPBE (360 eV, lengths × 1.0116). Lengths, charges and moments are r²SCAN's. A route is a chain of hops that carries As on without end, at least partly along the named direction, and its migration barrier is its highest point over that defect's lowest form. A guest and its vacancy or extra atom travel together, within about half the cell's width, so routes on which they part are left out. Each activation energy counts from the lowest state in its own cell, so where the boundary binds the mover it can have a higher one than the crystal and still carry more. An activation energy adds the cost of forming that defect from the lowest state of As in the same cell, with the host's atoms taken from or given to the perfect crystal.", "known_errors": "In random cases without a gap, a second search, twice as hard and on another potential, changed the easiest direction's value by 0.03 eV on average (2% of the mean value), and by over 0.1 eV in 4 of 32, and the other direction's by 0.02 eV on average (1% of the mean value), and by over 0.1 eV in 3 of 32. In tests, mostly of metals' grain boundaries, a new search in a cell of about twice the area changed the easiest direction's value by 0.15 eV on average (8% of the mean value), and by over 0.1 eV in 7 of 12, and the other direction's by 0.13 eV on average (6% of the mean value), and by over 0.1 eV in 3 of 11. One ordered boundary or interface at 0 K isn't a real one, which is more disordered and has many routes.", "lab_check": "This sort missed its lab check, of activation energies in metals. Differences between guests in one metal were off by 0.41 eV, or 148% of their measured size. Differences between metals' self-diffusion were off by 0.50 eV, or 54% of their measured size. Most guests' measurements are of the triple product, which includes segregation, and were compared with the route's top over the guest in the perfect crystal. The median of three of our higher-energy boundaries stood for a polycrystal. Each was taken in its easiest direction, though a real polycrystal needs the harder ones too.", "clean_boundary": {"method": "r²SCAN", "crystal": "hcp", "disorientation_deg": 84.59, "energy_J_m2": 0.97, "excess_volume_A": 0.09, "work_of_separation_J_m2": 5.69, "roomiest_hole_radius_A": 1.89, "roomiest_hole_radius_in_the_bulk_A": 1.89, "repeat_in_coincidence_cells": 1, "found_by": "A search of 2,447 trials on interatomic potentials, ranked by the learned PET-MAD, varied the grains' slide, the boundary's number of atoms and its repeat, at the crystal's composition. r²SCAN relaxed the lowest candidates, and this is the lowest of those that ended soundly, or the simplest that ties with it."}, "doubts": ["Some of these results are doubtful; see the notes after them."], "in_the_perfect_crystal": [{"defect": "As on a site", "searched": {"PET-MAD": {"starts": 5, "forms": 1}, "r²SCAN": {"forms": 1}}, "forms": [{"form": "A", "As": {"neighbours_A": {"Ru": [2.66, 2.66, 2.66, 2.66, 2.66, 2.67, 2.73, 2.74, 2.74, 2.74, 2.74, 2.74]}, "next_atom_beyond_those_A": 3.78, "Voronoi_volume_A3": 13.9, "from_the_nearest_Ru_site_A": 0.0, "Bader_charge_e": -0.15}, "over_the_lowest_form_eV": {"r²SCAN": 0.0}}], "lowest_form_over_the_lowest_state_of_As_here_eV": {"r²SCAN": 0.0, "PBEsol": 0.0, "RPBE": 0.0}}, {"defect": "As in place of Ru, with one Ru vacancy", "searched": {"PET-MAD": {"starts": 40, "forms": 11, "paths": 30}, "r²SCAN": {"forms": 2, "paths": 3, "further_tops_looked_at": 1}}, "forms": [{"form": "A", "As": {"neighbours_A": {"Ru": [2.6, 2.6, 2.63, 2.63, 2.72, 2.73, 2.74, 2.75, 2.75, 2.81, 2.81]}, "next_atom_beyond_those_A": 3.7, "Voronoi_volume_A3": 15.2, "from_the_nearest_Ru_site_A": 0.13, "Bader_charge_e": -0.17}, "emptiest_Ru_site_before_it_was_emptied": {"neighbours_A": {"Ru": [2.64, 2.64, 2.64, 2.64, 2.64, 2.64, 2.7, 2.7, 2.7, 2.7, 2.7, 2.7]}, "next_atom_beyond_those_A": 3.78, "Voronoi_volume_A3": 13.5}, "nearest_atom_to_that_site_now_A": 2.51, "As_to_that_A": 2.51, "over_the_lowest_form_eV": {"r²SCAN": 0.0}}], "lowest_form_over_the_lowest_state_of_As_here_eV": {"r²SCAN": 2.22, "PBEsol": 2.45, "RPBE": 2.1}, "main_hops": [{"hop": 1, "between_forms": ["A", "A"], "atoms_that_move_A": [["As", 2.38]], "As_at_the_top": {"neighbours_A": {"Ru": [2.39, 2.39, 2.39, 2.39]}, "next_atom_beyond_those_A": 3.01, "Voronoi_volume_A3": 17.1, "Bader_charge_e": 0.04}, "top_over_its_two_ends_eV": {"r²SCAN": [0.39, 0.39]}, "top_over_the_lowest_form_eV": {"r²SCAN": 0.39}}, {"hop": 2, "between_forms": ["A", "A"], "atoms_that_move_A": [["Ru", 2.69]], "Ru_at_the_top": {"neighbours_A": {"As": [2.36], "Ru": [2.44, 2.54, 2.55, 2.76, 2.76, 2.96, 2.97]}, "next_atom_beyond_those_A": 3.39, "Voronoi_volume_A3": 17.0, "Bader_charge_e": 0.04}, "top_over_its_two_ends_eV": {"r²SCAN": [1.95, 1.95]}, "top_over_the_lowest_form_eV": {"r²SCAN": 1.95}}], "lowest_route_in_any_direction": {"hops_in_a_repeat": 5, "repeat_A": 2.7, "highest_hop": 2, "migration_barrier_eV": {"r²SCAN": 1.95, "PBEsol": 2.03, "RPBE": 1.8}}}, {"defect": "As as an interstitial, or on a site beside an interstitial Ru atom", "not_calculated": "The learned potential put this defect's forms, and any routes that it found, over 1 eV above another's."}], "at_the_boundary": [{"defect": "As on a site", "searched": {"PET-MAD": {"starts": 22, "forms": 6}, "r²SCAN": {"forms": 1}}, "forms": [{"form": "A", "As": {"height_A": 0.0, "neighbours_A": {"Ru": [2.52, 2.52, 2.52, 2.52, 2.61, 2.61, 2.61, 2.61, 2.66, 2.81, 2.81]}, "next_atom_beyond_those_A": 3.52, "Voronoi_volume_A3": 13.0, "from_the_nearest_Ru_site_A": 0.06, "Bader_charge_e": -0.13}, "over_the_lowest_form_eV": {"r²SCAN": 0.0}}], "lowest_form_over_the_lowest_state_of_As_here_eV": {"r²SCAN": 0.0, "PBEsol": 0.0, "RPBE": 0.0}}, {"defect": "As in place of Ru, with one Ru vacancy", "searched": {"PET-MAD": {"starts": 122, "forms": 94, "paths": 236}, "r²SCAN": {"forms": 12, "paths": 12}}, "forms": [{"form": "A", "As": {"height_A": 0.0, "neighbours_A": {"Ru": [2.48, 2.48, 2.55, 2.55, 2.56, 2.56, 2.61, 2.61, 2.68, 2.89]}, "next_atom_beyond_those_A": 3.49, "Voronoi_volume_A3": 13.5, "from_the_nearest_Ru_site_A": 0.11, "Bader_charge_e": -0.16}, "emptiest_Ru_site_before_it_was_emptied": {"height_A": 0.0, "neighbours_A": {"Ru": [2.53, 2.53, 2.53, 2.53, 2.59, 2.64, 2.64, 2.64, 2.64, 2.7, 2.7]}, "next_atom_beyond_those_A": 3.55, "Voronoi_volume_A3": 12.9}, "nearest_atom_to_that_site_now_A": 2.41, "As_to_that_A": 2.63, "over_the_lowest_form_eV": {"r²SCAN": 0.0}}, {"form": "B", "As": {"height_A": 1.89, "neighbours_A": {"Ru": [2.46, 2.52, 2.61, 2.62, 2.66, 2.71, 2.76, 2.77, 2.88, 3.0, 3.08]}, "next_atom_beyond_those_A": 3.66, "Voronoi_volume_A3": 15.2, "from_the_nearest_Ru_site_A": 0.16, "Bader_charge_e": -0.16}, "emptiest_Ru_site_before_it_was_emptied": {"height_A": 0.0, "neighbours_A": {"Ru": [2.53, 2.53, 2.53, 2.53, 2.59, 2.64, 2.64, 2.64, 2.64, 2.7, 2.7]}, "next_atom_beyond_those_A": 3.55, "Voronoi_volume_A3": 12.9}, "nearest_atom_to_that_site_now_A": 2.39, "As_to_that_A": 2.39, "over_the_lowest_form_eV": {"r²SCAN": 0.85}}, {"form": "C", "As": {"height_A": 2.06, "neighbours_A": {"Ru": [2.45, 2.52, 2.53, 2.53, 2.55, 2.63, 2.66, 2.76, 2.97, 3.11, 3.14]}, "next_atom_beyond_those_A": 3.62, "Voronoi_volume_A3": 14.3, "from_the_nearest_Ru_site_A": 0.11, "Bader_charge_e": -0.17}, "emptiest_Ru_site_before_it_was_emptied": {"height_A": 1.95, "neighbours_A": {"Ru": [2.53, 2.53, 2.59, 2.6, 2.6, 2.67, 2.67, 2.7, 2.7, 2.81, 2.93, 2.93]}, "next_atom_beyond_those_A": 3.66, "Voronoi_volume_A3": 13.6}, "nearest_atom_to_that_site_now_A": 2.34, "As_to_that_A": 2.72, "over_the_lowest_form_eV": {"r²SCAN": 1.0}}, {"form": "D", "As": {"height_A": 1.31, "neighbours_A": {"Ru": [2.48, 2.52, 2.61, 2.63, 2.69, 2.73, 2.77, 2.85, 2.87, 2.9, 2.94]}, "next_atom_beyond_those_A": 3.57, "Voronoi_volume_A3": 15.2, "from_the_nearest_Ru_site_A": 0.45, "Bader_charge_e": -0.16}, "emptiest_Ru_site_before_it_was_emptied": {"height_A": 2.92, "neighbours_A": {"Ru": [2.6, 2.6, 2.63, 2.63, 2.63, 2.65, 2.65, 2.7, 2.7, 2.74, 2.74, 2.94]}, "next_atom_beyond_those_A": 3.77, "Voronoi_volume_A3": 13.6}, "nearest_atom_to_that_site_now_A": 2.29, "As_to_that_A": 2.34, "over_the_lowest_form_eV": {"r²SCAN": 1.37}}, {"form": "E", "As": {"height_A": 1.22, "neighbours_A": {"Ru": [2.49, 2.54, 2.57, 2.6, 2.61, 2.65, 2.67, 2.83, 2.87, 2.92]}, "next_atom_beyond_those_A": 3.24, "Voronoi_volume_A3": 14.6, "from_the_nearest_Ru_site_A": 0.28, "Bader_charge_e": -0.18}, "emptiest_Ru_site_before_it_was_emptied": {"height_A": 1.31, "neighbours_A": {"Ru": [2.62, 2.64, 2.64, 2.65, 2.65, 2.67, 2.67, 2.7, 2.7, 2.71, 2.71, 2.81]}, "next_atom_beyond_those_A": 3.66, "Voronoi_volume_A3": 13.6}, "nearest_atom_to_that_site_now_A": 2.42, "As_to_that_A": 2.65, "over_the_lowest_form_eV": {"r²SCAN": 1.44}}, {"form": "F", "As": {"height_A": 2.87, "neighbours_A": {"Ru": [2.53, 2.53, 2.59, 2.63, 2.64, 2.66, 2.74, 2.78, 2.87, 2.88, 3.12]}, "next_atom_beyond_those_A": 3.71, "Voronoi_volume_A3": 15.4, "from_the_nearest_Ru_site_A": 0.14, "Bader_charge_e": -0.15}, "emptiest_Ru_site_before_it_was_emptied": {"height_A": 1.31, "neighbours_A": {"Ru": [2.62, 2.64, 2.64, 2.65, 2.65, 2.67, 2.67, 2.7, 2.7, 2.71, 2.71, 2.81]}, "next_atom_beyond_those_A": 3.66, "Voronoi_volume_A3": 13.6}, "nearest_atom_to_that_site_now_A": 2.49, "As_to_that_A": 2.53, "over_the_lowest_form_eV": {"r²SCAN": 1.54}}], "lowest_form_over_the_lowest_state_of_As_here_eV": {"r²SCAN": 0.97, "PBEsol": 1.12, "RPBE": 0.94}, "main_hops": [{"hop": 1, "between_forms": ["D", "F"], "atoms_that_move_A": [["As", 2.23]], "As_at_the_top": {"height_A": 2.07, "neighbours_A": {"Ru": [2.34, 2.36, 2.46, 2.52, 2.7]}, "next_atom_beyond_those_A": 3.03, "Voronoi_volume_A3": 16.5, "Bader_charge_e": -0.01}, "top_over_its_two_ends_eV": {"r²SCAN": [0.36, 0.2]}, "top_over_the_lowest_form_eV": {"r²SCAN": 1.73}}, {"hop": 2, "between_forms": ["C", "C"], "atoms_that_move_A": [["As", 2.73]], "As_at_the_top": {"height_A": 2.12, "neighbours_A": {"Ru": [2.28, 2.29, 2.32]}, "next_atom_beyond_those_A": 2.75, "Voronoi_volume_A3": 17.0, "Bader_charge_e": 0.06}, "top_over_its_two_ends_eV": {"r²SCAN": [0.75, 0.75]}, "top_over_the_lowest_form_eV": {"r²SCAN": 1.75}}, {"hop": 3, "between_forms": ["B", "C"], "atoms_that_move_A": [["Ru", 2.21]], "Ru_at_the_top": {"height_A": 1.04, "neighbours_A": {"As": [2.38], "Ru": [2.51, 2.53, 2.61, 2.83, 2.93, 2.97, 3.02]}, "next_atom_beyond_those_A": 3.15, "Voronoi_volume_A3": 17.0, "Bader_charge_e": 0.02}, "top_over_its_two_ends_eV": {"r²SCAN": [1.36, 1.22]}, "top_over_the_lowest_form_eV": {"r²SCAN": 2.22}}, {"hop": 4, "between_forms": ["D", "E"], "atoms_that_move_A": [["Ru", 2.32]], "Ru_at_the_top": {"height_A": 2.09, "neighbours_A": {"As": [2.38], "Ru": [2.51, 2.53, 2.58, 2.7, 2.97, 2.98]}, "next_atom_beyond_those_A": 3.1, "Voronoi_volume_A3": 16.9, "Bader_charge_e": 0.02}, "top_over_its_two_ends_eV": {"r²SCAN": [1.4, 1.34]}, "top_over_the_lowest_form_eV": {"r²SCAN": 2.78}}], "lowest_route_along_[1-210]": {"hops_in_a_repeat": 8, "repeat_A": {"[1-210]": 2.7, "[10-1-1]": 0.0}, "highest_hop": 3, "migration_barrier_eV": {"r²SCAN": 2.22, "PBEsol": 2.3, "RPBE": 2.02}}, "lowest_route_along_[10-1-1]": {"hops_in_a_repeat": 12, "repeat_A": {"[1-210]": 0.0, "[10-1-1]": 6.33}, "highest_hop": 4, "migration_barrier_eV": {"r²SCAN": 2.78, "PBEsol": 2.86, "RPBE": 2.54}}}, {"defect": "As as an interstitial, or on a site beside an interstitial Ru atom", "searched": {"PET-MAD": {"starts": 136, "forms": 42, "paths": 463}, "r²SCAN": {"forms": 8, "paths": 7, "further_tops_looked_at": 12}}, "forms": [{"form": "A", "As": {"height_A": 1.02, "neighbours_A": {"Ru": [2.23, 2.25, 2.25, 2.31, 2.49, 2.5]}, "next_atom_beyond_those_A": 2.99, "Voronoi_volume_A3": 12.5, "from_the_nearest_Ru_site_A": 1.69, "Bader_charge_e": 0.08}, "over_the_lowest_form_eV": {"r²SCAN": 0.0}}, {"form": "B", "As": {"height_A": 1.47, "neighbours_A": {"Ru": [2.64, 2.64, 2.65, 2.65, 2.65, 2.66, 2.7, 2.73, 2.77, 2.81, 2.95, 2.99]}, "next_atom_beyond_those_A": 3.54, "Voronoi_volume_A3": 14.5, "from_the_nearest_Ru_site_A": 0.16, "Bader_charge_e": -0.13}, "Ru_atom_farthest_off_a_site": {"height_A": 0.62, "neighbours_A": {"Ru": [2.25, 2.28, 2.31, 2.47]}, "next_atom_beyond_those_A": 2.72, "Voronoi_volume_A3": 13.2, "from_the_nearest_Ru_site_A": 1.49}, "As_to_that_A": 3.54, "host_atoms_well_off_their_sites": 2, "over_the_lowest_form_eV": {"r²SCAN": 2.11}}], "lowest_form_over_the_lowest_state_of_As_here_eV": {"r²SCAN": 2.75, "PBEsol": 2.99, "RPBE": 2.56}, "main_hops": [{"hop": 1, "between_forms": ["A", "A"], "atoms_that_move_A": [["As", 2.69]], "As_at_the_top": {"height_A": 1.2, "neighbours_A": {"Ru": [2.14, 2.18, 2.39, 2.39, 2.52, 2.52]}, "next_atom_beyond_those_A": 2.94, "Voronoi_volume_A3": 12.5, "Bader_charge_e": 0.06}, "top_over_its_two_ends_eV": {"r²SCAN": [1.11, 1.11]}, "top_over_the_lowest_form_eV": {"r²SCAN": 1.11}}, {"hop": 2, "between_forms": ["A", "B"], "atoms_that_move_A": [["Ru", 2.74], ["Ru", 2.24], ["As", 2.07], ["Ru", 0.87], ["Ru", 0.82]], "As_at_the_top": {"height_A": 1.14, "neighbours_A": {"Ru": [2.28, 2.38, 2.41, 2.42]}, "next_atom_beyond_those_A": 2.68, "Voronoi_volume_A3": 13.5, "Bader_charge_e": -0.06}, "top_over_its_two_ends_eV": {"r²SCAN": [3.0, 0.89]}, "top_over_the_lowest_form_eV": {"r²SCAN": 3.0}}], "lowest_route_along_[1-210]": {"hops_in_a_repeat": 1, "repeat_A": {"[1-210]": 2.7, "[10-1-1]": 0.0}, "highest_hop": 1, "migration_barrier_eV": {"r²SCAN": 1.11, "PBEsol": 1.09, "RPBE": 1.01}}, "lowest_route_along_[10-1-1]": {"hops_in_a_repeat": 7, "repeat_A": {"[1-210]": 0.0, "[10-1-1]": 6.33}, "highest_hop": 2, "migration_barrier_eV": {"r²SCAN": 3.0, "PBEsol": 3.2, "RPBE": 2.81}}}], "result": {"in the perfect crystal": {"carried_in_r²SCAN_by": "As in place of Ru, with one Ru vacancy", "activation_energy_eV": {"r²SCAN": 4.18, "PBEsol": 4.48, "RPBE": 3.9}}, "along [1-210]": {"carried_in_r²SCAN_by": "As in place of Ru, with one Ru vacancy", "activation_energy_eV": {"r²SCAN": 3.19, "PBEsol": 3.41, "RPBE": 2.96}}, "along [10-1-1]": {"carried_in_r²SCAN_by": "As in place of Ru, with one Ru vacancy", "activation_energy_eV": {"r²SCAN": 3.74, "PBEsol": 3.97, "RPBE": 3.48}}, "segregation_energy_eV_negative_if_bound": {"r²SCAN": -1.03, "PBEsol": -1.05, "RPBE": -0.95}, "easiest_top_over_the_lowest_state_in_the_perfect_crystal_eV": {"r²SCAN": 2.16, "PBEsol": 2.36, "RPBE": 2.02}, "easiest_direction_less_the_perfect_crystal_eV": {"r²SCAN": -0.99, "PBEsol": -1.07, "RPBE": -0.94}, "agreement": "The methods agree on the sign. In r²SCAN, PBEsol and RPBE the activation energy is lower along the boundary. They span 0.13 eV, or 12% of the largest.", "with_the_segregation_energy_counted": {"about": "That difference plus the segregation energy is the change in the activation energy of the flux of As, while it's dilute and in equilibrium with the perfect crystal. A strongly bound one soon fills its sites, and then gains less.", "easiest_direction_less_the_perfect_crystal_eV": {"r²SCAN": -2.02, "PBEsol": -2.11, "RPBE": -1.88}, "agreement": "The methods agree on the sign. In r²SCAN, PBEsol and RPBE that flux has a lower activation energy along the boundary. They span 0.23 eV, or 11% of the largest."}, "log10_rates": {"about": "The common logarithm of (kT/h) exp(−E/kT), per second, with that activation energy as E. The prefactor is assumed, and entropies and correlation are left out, so it may be off by a few powers of ten.", "at_100_C": {"easiest direction": {"r²SCAN": -30.2, "PBEsol": -33.2, "RPBE": -27.1, "spread": 6.1}, "perfect crystal": {"r²SCAN": -43.6, "PBEsol": -47.6, "RPBE": -39.8, "spread": 7.8}}, "at_400_C": {"easiest direction": {"r²SCAN": -10.7, "PBEsol": -12.4, "RPBE": -9.0, "spread": 3.4}, "perfect crystal": {"r²SCAN": -18.1, "PBEsol": -20.4, "RPBE": -16.1, "spread": 4.3}}}}, "structures": {"of": "As in place of Ru, with one Ru vacancy, at the boundary, relaxed in r²SCAN", "cell_A": [[5.4082, 6.3328, 0.0], [-5.4082, 6.3328, 0.0], [0.0, 0.0, 25.3881]], "boundary_at_z_A": 12.69, "symbols": "Ru Ru Ru Ru Ru Ru Ru Ru Ru Ru Ru Ru Ru Ru Ru Ru Ru Ru Ru Ru Ru Ru Ru Ru Ru Ru Ru Ru Ru Ru Ru Ru Ru Ru Ru Ru Ru Ru Ru Ru Ru Ru Ru Ru Ru Ru Ru Ru Ru Ru Ru Ru Ru Ru Ru Ru Ru Ru Ru Ru Ru Ru Ru Ru Ru Ru Ru Ru Ru Ru Ru Ru Ru Ru Ru Ru Ru Ru Ru Ru Ru Ru Ru Ru Ru Ru Ru Ru Ru Ru Ru Ru Ru Ru Ru Ru Ru Ru Ru Ru Ru Ru Ru Ru Ru Ru Ru Ru Ru Ru Ru Ru Ru Ru Ru Ru Ru Ru Ru Ru Ru Ru Ru Ru Ru Ru As", "lowest_form_A": [[-2.7, 10.18, 0.0], [-2.7, 7.59, 0.0], [-1.35, 12.03, 1.31], [-1.35, 9.3, 1.95], [-1.35, 9.3, 23.44], [-1.35, 12.03, 24.08], [0.0, 3.85, 0.0], [0.0, 1.26, 0.0], [1.35, 5.7, 1.31], [1.35, 2.97, 1.95], [1.35, 2.97, 23.44], [1.35, 5.7, 24.08], [0.0, 10.18, 0.0], [0.0, 7.59, 0.0], [1.35, 12.03, 1.31], [1.35, 9.3, 1.95], [1.35, 9.3, 23.44], [1.35, 12.03, 24.08], [2.7, 10.18, 0.0], [2.7, 7.59, 0.0], [4.06, 12.03, 1.31], [4.06, 9.3, 1.95], [4.06, 9.3, 23.44], [4.06, 12.03, 24.08], [-2.7, 7.3, 2.94], [-2.7, 11.05, 3.46], [-1.35, 9.06, 4.54], [-1.35, 6.48, 5.04], [-2.7, 10.79, 6.11], [-2.7, 8.2, 6.65], [-1.36, 12.52, 7.7], [-1.35, 9.93, 8.2], [-2.71, 7.93, 9.3], [-2.69, 11.68, 9.84], [-1.35, 9.68, 10.8], [-1.34, 6.98, 11.38], [-2.72, 11.42, 12.7], [-1.34, 6.98, 14.01], [-1.35, 9.68, 14.59], [-2.69, 11.68, 15.55], [-2.71, 7.93, 16.09], [-1.35, 9.93, 17.19], [-1.35, 12.52, 17.69], [-2.7, 8.2, 18.74], [-2.7, 10.79, 19.27], [-1.35, 6.48, 20.34], [-1.35, 9.06, 20.84], [-2.7, 11.05, 21.93], [-2.7, 7.3, 22.45], [0.0, 0.97, 2.94], [0.0, 4.72, 3.46], [1.35, 2.73, 4.55], [1.35, 0.14, 5.05], [-0.0, 4.45, 6.12], [-0.0, 1.86, 6.66], [1.35, 6.18, 7.71], [1.35, 3.6, 8.22], [0.0, 1.6, 9.31], [-0.01, 5.34, 9.84], [1.31, 3.35, 10.82], [1.34, 0.63, 11.38], [0.0, 4.98, 12.69], [1.33, 0.63, 14.0], [1.31, 3.36, 14.56], [-0.01, 5.35, 15.55], [0.0, 1.6, 16.07], [1.35, 3.6, 17.17], [1.35, 6.18, 17.68], [-0.0, 1.86, 18.73], [-0.0, 4.45, 19.27], [1.35, 0.14, 20.34], [1.35, 2.73, 20.84], [0.0, 4.72, 21.92], [0.0, 0.97, 22.45], [0.0, 7.3, 2.94], [0.0, 11.05, 3.46], [1.35, 9.07, 4.54], [1.35, 6.48, 5.05], [-0.0, 10.8, 6.1], [0.0, 8.19, 6.65], [1.36, 12.52, 7.69], [1.35, 9.92, 8.18], [-0.01, 7.93, 9.27], [-0.01, 11.7, 9.81], [1.35, 9.71, 10.73], [1.35, 6.96, 11.39], [0.11, 8.82, 12.69], [-0.02, 11.42, 12.69], [1.35, 6.96, 14.0], [1.35, 9.71, 14.66], [-0.01, 11.7, 15.58], [-0.01, 7.93, 16.12], [1.35, 9.92, 17.21], [1.36, 12.52, 17.7], [0.0, 8.19, 18.74], [-0.0, 10.8, 19.29], [1.35, 6.48, 20.34], [1.35, 9.07, 20.85], [0.0, 11.05, 21.93], [0.0, 7.3, 22.45], [2.7, 7.3, 2.94], [2.7, 11.05, 3.46], [4.06, 9.06, 4.55], [4.06, 6.48, 5.04], [2.71, 10.79, 6.1], [2.71, 8.19, 6.65], [4.06, 12.51, 7.7], [4.06, 9.93, 8.23], [2.71, 7.92, 9.28], [2.72, 11.69, 9.83], [4.11, 9.67, 10.85], [4.07, 7.01, 11.39], [2.66, 8.81, 12.69], [2.73, 11.39, 12.69], [4.07, 7.01, 13.99], [4.11, 9.67, 14.54], [2.72, 11.69, 15.56], [2.71, 7.92, 16.1], [4.06, 9.93, 17.16], [4.06, 12.51, 17.69], [2.71, 8.19, 18.74], [2.71, 10.79, 19.28], [4.06, 6.48, 20.34], [4.06, 9.06, 20.84], [2.7, 11.05, 21.93], [2.7, 7.3, 22.45], [-2.78, 8.73, 12.69]], "top_of_the_easiest_route_A": [[-2.7, 10.18, 0.0], [-2.7, 7.59, 0.0], [-1.35, 12.03, 1.31], [-1.35, 9.3, 1.95], [-1.35, 9.3, 23.44], [-1.35, 12.03, 24.08], [0.0, 3.85, 0.0], [0.0, 1.26, 0.0], [1.35, 5.7, 1.31], [1.35, 2.97, 1.95], [1.35, 2.97, 23.44], [1.35, 5.7, 24.08], [0.0, 10.18, 0.0], [0.0, 7.59, 0.0], [1.35, 12.03, 1.31], [1.35, 9.3, 1.95], [1.35, 9.3, 23.44], [1.35, 12.03, 24.08], [2.7, 10.18, 0.0], [2.7, 7.59, 0.0], [4.06, 12.03, 1.31], [4.06, 9.3, 1.95], [4.06, 9.3, 23.44], [4.06, 12.03, 24.08], [-2.7, 7.3, 2.94], [-2.7, 11.05, 3.45], [-1.35, 9.06, 4.54], [-1.35, 6.46, 5.05], [-2.72, 10.79, 6.08], [-2.7, 8.19, 6.64], [-1.34, 12.52, 7.72], [-1.35, 9.93, 8.12], [-2.73, 7.9, 9.29], [-2.74, 11.61, 9.82], [-1.41, 6.97, 11.42], [-2.71, 11.49, 12.94], [-1.37, 7.0, 14.0], [-1.42, 9.67, 14.57], [-2.72, 11.68, 15.59], [-2.71, 7.95, 16.11], [-1.36, 9.94, 17.17], [-1.36, 12.53, 17.7], [-2.71, 8.21, 18.75], [-2.71, 10.8, 19.28], [-1.35, 6.48, 20.35], [-1.36, 9.07, 20.85], [-2.71, 11.06, 21.93], [-2.7, 7.3, 22.46], [0.0, 0.97, 2.93], [0.0, 4.72, 3.45], [1.35, 2.72, 4.54], [1.36, 0.13, 5.03], [0.01, 4.45, 6.1], [0.01, 1.85, 6.64], [1.36, 6.14, 7.72], [1.36, 3.6, 8.22], [0.01, 1.62, 9.3], [0.03, 5.3, 9.84], [2.18, 3.05, 11.66], [1.36, 0.58, 11.43], [-0.07, 2.49, 12.62], [0.02, 5.08, 12.72], [1.37, 0.68, 14.01], [1.4, 3.34, 14.5], [-0.01, 5.36, 15.58], [0.0, 1.62, 16.13], [1.35, 3.62, 17.17], [1.34, 6.2, 17.7], [-0.0, 1.88, 18.76], [0.0, 4.47, 19.29], [1.35, 0.15, 20.35], [1.35, 2.74, 20.84], [0.0, 4.72, 21.94], [-0.0, 0.97, 22.46], [0.0, 7.3, 2.93], [0.0, 11.05, 3.45], [1.36, 9.06, 4.54], [1.36, 6.46, 5.04], [0.01, 10.79, 6.07], [0.01, 8.18, 6.63], [1.38, 12.52, 7.68], [1.36, 9.91, 8.15], [0.04, 7.87, 9.25], [0.04, 11.71, 9.79], [1.44, 9.68, 10.72], [1.37, 6.91, 11.41], [-0.03, 8.85, 12.65], [-0.0, 11.48, 12.83], [1.33, 7.04, 14.02], [1.35, 9.7, 14.65], [-0.01, 11.7, 15.57], [-0.01, 7.94, 16.12], [1.34, 9.94, 17.21], [1.34, 12.53, 17.71], [-0.01, 8.21, 18.76], [-0.01, 10.8, 19.29], [1.35, 6.48, 20.35], [1.35, 9.07, 20.85], [-0.0, 11.06, 21.94], [-0.0, 7.31, 22.46], [2.71, 7.3, 2.93], [2.71, 11.05, 3.45], [4.06, 9.06, 4.54], [4.06, 6.46, 5.05], [2.71, 10.78, 6.08], [2.71, 8.18, 6.63], [4.07, 12.51, 7.71], [4.06, 9.9, 8.17], [2.7, 7.89, 9.27], [2.69, 11.69, 9.79], [4.03, 9.7, 10.73], [4.03, 6.93, 11.41], [2.64, 8.82, 12.69], [2.7, 11.42, 12.73], [4.07, 7.07, 14.03], [4.04, 9.7, 14.62], [2.7, 11.7, 15.6], [2.7, 7.95, 16.15], [4.05, 9.94, 17.21], [4.05, 12.53, 17.7], [2.7, 8.2, 18.76], [2.7, 10.81, 19.3], [4.05, 6.48, 20.35], [4.06, 9.07, 20.85], [2.7, 11.06, 21.94], [2.7, 7.31, 22.46], [-1.13, 9.69, 10.58]]}, "notes_on_the_results": {"doubts": ["For As as an interstitial, or on a site beside an interstitial Ru atom, at the boundary: its highest hop along [10-1-1] moves 5 atoms at once, by 8.7 Å in all, in a cell only 8.3 Å wide, so its barrier may depend on that width."]}, "run_times": ["search for forms and paths on the learned potential PET-MAD, 21 runs (95 to 129 atoms): 2 to 3,051 s each on 8 vCPUs (AMD EPYC, Intel Xeon).", "search for forms and paths on the learned potential PET-MAD, 2 runs (127 to 129 atoms): 765 to 2,586 s each on 16 vCPUs (AMD EPYC, Intel Xeon).", "force constants on the learned potential PET-MAD, from which DFT's optimiser starts, 14 runs (127 to 129 atoms): 39 to 195 s each on 8 vCPUs (AMD EPYC, Intel Xeon).", "r²SCAN relaxations of forms, paths and saddles in the DFT code, 20 runs (127 to 129 atoms): 14 to 309 s each on one H100.", "r²SCAN single point, with a search for lower electronic states, in the DFT code, 15 runs (127 to 129 atoms): 42 to 62 s each on one H100.", "PBEsol stresses of the perfect crystal, for its lattice, in the DFT code (2 atoms): 13 s on 16 vCPUs (AMD EPYC).", "PBEsol single point, with a search for lower electronic states, in the DFT code, 7 runs (127 to 129 atoms): 21 to 32 s each on one H100.", "RPBE stresses of the perfect crystal, for its lattice, in the DFT code (2 atoms): 13 s on 16 vCPUs (AMD EPYC).", "RPBE single point, with a search for lower electronic states, in the DFT code, 7 runs (127 to 129 atoms): 22 to 29 s each on one H100.", "r²SCAN single point, with a search for lower electronic states, in the DFT code (128 atoms): 682 s on 16 vCPUs (AMD EPYC).", "PBEsol single point, with a search for lower electronic states, in the DFT code (128 atoms): 284 s on 16 vCPUs (AMD EPYC).", "RPBE single point, with a search for lower electronic states, in the DFT code (128 atoms): 331 s on 16 vCPUs (AMD EPYC).", "r²SCAN relaxations of forms, paths and saddles in the DFT code, 7 runs (95 to 96 atoms): 157 to 652 s each on 8 vCPUs (AMD EPYC 9755).", "r²SCAN single point, with a search for lower electronic states, in the DFT code, 5 runs (95 to 96 atoms): 676 to 1,375 s each on 8 vCPUs (AMD EPYC, AMD EPYC 9755).", "PBEsol single point, with a search for lower electronic states, in the DFT code, 4 runs (95 to 96 atoms): 238 to 555 s each on 8 vCPUs (AMD EPYC, AMD EPYC 9755).", "RPBE single point, with a search for lower electronic states, in the DFT code, 4 runs (95 to 96 atoms): 251 to 683 s each on 8 vCPUs (AMD EPYC, AMD EPYC 9755)."]}